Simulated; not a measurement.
{"molecule": "Se(CF3)Cl", "what": "The cross section and rate for the ionisation of chloro(trifluoromethyl)selenium by electrons, with its polarisability, in the gas", "formula": "CClF3Se", "ligands": {"CF3": "trifluoromethyl"}, "about": "Each species is calculated as one molecule in vacuum, in its lowest form found. Molecules are chosen to fill series, and some have never been made.", "series": ["The ions of M(CF3)Cl, in the gas", "The ions of SeClX, in the gas", "The ions of Se(CF3)X, in the gas", "The ions of Se(CF3)₂₋ₙClₙ, in the gas"], "method": {"structure": "The lowest form found of the neutral, a singlet, from starts that the learned potential OrbMol-v2 proposed. It was relaxed in ωB97X-D3(BJ), in PySCF.", "cross_section": "The binary-encounter-Bethe (BEB) model of Kim and Rudd (Phys. Rev. A 50, 3954), a formula with no fitted constant, on the binding and kinetic energies of Hartree–Fock orbitals from PySCF 2.15.1. Those are in def2-TZVP. The level with the largest share (94%) of the orbital that ωB97X-D3(BJ)'s ion lacks is moved to ωB97M-V's vertical ionisation energy, as is any that lies above that, and the others keep Hartree–Fock's energies, which are often too deep. The rates depend strongly on those levels, so they're rougher than the peak. It's the total over all the ions that a collision gives, but leaves out excitation followed by autoionisation. Orbitals of like energies are listed together. Atoms beyond Ne have that basis uncontracted, and SBKJC core potentials, after Huo and Kim (Chem. Phys. Lett. 319, 576). Ionisation from those cores is left out.", "on_G₀W₀'s_levels": "The same sum, on ωB97X-D3(BJ)'s orbitals in that basis, with their binding energies from PySCF's G₀W₀ (density-fitted, by analytic continuation), and with no level moved. Each estimates a band of the photoelectron spectrum, without spin–orbit coupling, though beyond about 20 eV a real band often breaks up into satellites. Levels that DFT puts deeper than 40 eV only keep DFT's energies, and are marked so. A level's make-up is Löwdin's, in the free atoms' orbitals.", "dipole_and_polarisability": "ωB97M-V without its VV10 term, in PySCF, with all electrons in x2c-TZVPPall and diffuse functions. The polarisability is the electronic part alone, from the dipole in small static fields."}, "checks_against_measurements": ["On 13 measured peak cross sections of main-group molecules (etchants, CO2 and halides of Si, Ga, Ge and Sn), BEB on Hartree–Fock's levels is off by a mean of 1.54 Å² (20.6%), and it misses the limits that were set beforehand (20% in values, 50% in their differences, and 85% of those with the right sign). Its mean signed error is -9.8%, and its largest is 3.71 Å². Its differences between related molecules are 38% off, and 10 of the 11 that are clearly not zero have the right sign. On those 13, BEB on G₀W₀'s levels is off by 22.7%, and misses the limits too. On 7 more (alcohols, oxides of nitrogen and C2H2), which are too few to judge, the two are off by 12.5% and 20.6%, or 16.1% and 19.5% with a rough value for SiMe4.", "The rates, and the cross sections away from the peak, aren't checked.", "On 240 measured photoelectron bands up to 20 eV, of 50 small closed-shell molecules with no metal (matched in order), G₀W₀ is off by a mean of 0.24 eV (1.6%) and at most 1.0 eV, which passes the limit of 3% that was set beforehand. On 58 measured first bands of closed shells, many with heavy atoms, G₀W₀ is off by a mean of 0.15 eV (1.3%) and at most 0.5 eV, which passes the limit of 3% that was set beforehand. Radicals' aren't checked.", "On 16 measured polarisabilities (of hydrides, halides, three metallocenes and OsO4), ωB97M-V is off by a mean of 0.31 Å³ (3.6%), which passes the limit of 6% that was set beforehand, as do its trends. It had no case like this one, so this counts as unchecked."], "vertical_ionisation_energy_eV": {"ωB97M-V": 9.86, "PBE0-D3(BJ)": 9.75, "r²SCAN-D4": 9.64, "B2GP-PLYP-D3(BJ)": 9.84, "CCSD(T)": 9.91}, "Hartree–Fock_orbitals_[binding_eV,kinetic_eV,electrons]": [[10.3, 20.9, 2, "moved to the ionisation energy"], [12.7, 31.8, 2], [14.2, 21.6, 2], [14.5, 24.4, 2], [15.3, 40.1, 2], [18.3, 94.8, 2], [18.7, 90.7, 4], [19.9, 84.9, 4], [21.6, 57.2, 2], [23.0, 75.8, 4], [25.2, 49.2, 2], [27.7, 55.2, 2], [31.3, 14.3, 2], [45.1, 105.1, 4], [47.7, 91.4, 2], [314.2, 436.6, 2], [717.3, 1013.4, 6]], "BEB_cross_section_Å²": {"10 eV": 0.0241, "12 eV": 0.377, "15 eV": 1.11, "20 eV": 2.89, "30 eV": 6.04, "50 eV": 9.16, "70 eV": 10.2, "100 eV": 10.3, "200 eV": 8.69, "500 eV": 5.4, "1000 eV": 3.36}, "its_peak": {"eV": 88, "Å²": 10.3}, "BEB_rate_coefficient_for_Maxwellian_electrons_m³_per_s": {"kT = 2 eV": {"value": 2e-16, "with_the_methods'_highest_and_lowest_ionisation_energies": [1.9e-16, 2.2e-16]}, "kT = 3 eV": {"value": 1.6e-15, "with_the_methods'_highest_and_lowest_ionisation_energies": [1.6e-15, 1.7e-15]}, "kT = 5 eV": {"value": 1.1e-14, "with_the_methods'_highest_and_lowest_ionisation_energies": [1.1e-14, 1.1e-14]}, "kT = 10 eV": {"value": 6.1e-14, "with_the_methods'_highest_and_lowest_ionisation_energies": [6.1e-14, 6.2e-14]}}, "on_G₀W₀'s_levels": {"G₀W₀_levels_[binding_eV,kinetic_eV,electrons,make-up]": [[9.9, 22.3, 2, "72% Se 4p, 24% Cl 3p"], [12.0, 35.3, 2, "62% Cl 3p"], [13.2, 23.2, 2, "75% Cl 3p, 22% Se 4p"], [13.7, 36.9, 2, "40% Cl 3p, 31% Se 4p"], [14.4, 37.5, 2, "46% Cl 3p, 24% Se 4p"], [15.7, 96.7, 2, "100% F 2p"], [16.4, 88.7, 4, "94% F 2p"], [17.4, 85.0, 4, "98% F 2p"], [19.2, 52.8, 2, "50% F 2p"], [20.8, 77.6, 4, "74% F 2p"], [22.6, 61.4, 2, "45% F 2p, 20% Se 4s"], [24.2, 43.6, 2, "23% Cl 3s"], [26.8, 14.2, 2, "59% Cl 3s, 24% Se 4s"], [38.6, 105.5, 4, "81% F 2s"], [40.2, 89.6, 2, "68% F 2s, 21% C 2s", "DFT's"], [287.5, 436.0, 2, "100% C 1s", "DFT's"], [675.4, 1012.8, 6, "100% F 1s", "DFT's"]], "BEB_cross_section_Å²": {"10 eV": 0.0146, "12 eV": 0.352, "15 eV": 1.29, "20 eV": 3.45, "30 eV": 7.1, "50 eV": 10.6, "70 eV": 11.6, "100 eV": 11.7, "200 eV": 9.81, "500 eV": 6.06, "1000 eV": 3.76}, "its_peak": {"eV": 86, "Å²": 11.8}, "BEB_rate_coefficient_for_Maxwellian_electrons_m³_per_s": {"kT = 2 eV": 2.1e-16, "kT = 3 eV": 1.8e-15, "kT = 5 eV": 1.3e-14, "kT = 10 eV": 7.1e-14}, "agreement": "Its first level, at 9.91 eV, is 1% above ωB97M-V's vertical ionisation energy. Its peak is 14% above that on Hartree–Fock's levels, and its rate at kT = 3 eV is 13% above theirs."}, "in_ωB97M-V": {"dipole_moment_D": 1.2, "mean_polarisability_Å³": 8.6}, "atoms_in_ωB97X-D3(BJ)_Å": "Se 0.000 0.000 0.000; F -0.562 -0.294 2.584; C 0.260 0.497 1.877; F 1.508 0.299 2.297; F -0.056 1.767 2.125; Cl 1.397 1.403 -0.812", "run_times": ["ωB97X-D3(BJ) relaxations of a neutral species, with its vibrations, and its single points in four functionals and with spin–orbit coupling, and its ions at that structure, its Hartree–Fock orbitals and its dipole in small fields, in PySCF (6 atoms): 627 s on 4 vCPUs (AMD EPYC).", "ωB97X-D3(BJ) single points of a neutral and its cation, with the neutral's Hartree–Fock orbitals and G0W0 levels, in PySCF (6 atoms): 68 s on 4 vCPUs (Intel Xeon)."]}